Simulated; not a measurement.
{"formula": "Li3P", "space_group": "P6_3/mmc", "property": "point defect", "of": {"defect": "N on P's site"}, "method": {"name": "HSE06 supercell at one k-point, with the atoms held where r²SCAN left them after a search in PBEsol, and corrected for its size", "program": "VASP 6.6.1, with our DFT code for the band gap and the permittivities, and pydefect 0.10.1 for the correction"}, "notes": ["Charges from +2 to −2 were calculated, in a supercell of 64 atoms whose images lie 10.5 Å apart. There, at one mean-value k-point, away from Γ, VASP relaxed 17 defect structures with PBEsol, and then, with r²SCAN, the best at each charge that the defect held. A relaxation stops, often at its first step in the second functional, once it is predicted to gain under 4 meV more in the first or 8 meV in the second, and that gain is counted. One that runs out of steps may have up to 50 meV left. The size correction (after Kumagai and Oba) uses a static permittivity of 10.9 to 11.0 by axis.", "VASP then ran HSE06 on one of the defect's structures and on the perfect cell, with the atoms held. Those are the states that were stable in r²SCAN or might become so, and the hybrid hasn't tested any other charge. The valence-band top is the perfect cell's highest level, moved by r²SCAN's step from its k-point to the true top, and the gap of 1.3 eV is HSE06's by our DFT code.", "An electron that might trap itself beside it wasn't sought. Only the nearest neighbours are listed, so longer bonds may be left out."], "caution": "The crystal's structure or ground state is in some doubt; see the notes after the results.", "values": {"host_band_gap_eV": 1.3, "stable_charges": [0], "transition_levels": []}, "structure": {"cell": {"a": 4.229, "c": 7.557}, "sites": [["Li", "2b", 0, 0, 0.25], ["Li", "4f", "1/3", "2/3", 0.5843], ["P", "2c", "1/3", "2/3", 0.25]], "relaxed_in": "r²SCAN", "starting_structure": "a measured one from the Crystallography Open Database"}, "ground_state": {"method": "r²SCAN", "program": "our DFT code", "energy_above_hull_meV_per_atom": 0, "magnetic_order": "none"}, "notes_on_the_results": {"notes": ["The defect is neutral at every Fermi level, with no level found in the gap. No positive state was found to be stable in the gap. No negative state was found to be stable in the gap.", "Counting from the valence-band top, the study from r²SCAN's energies, in the same gap, has no level in the gap.", "At a charge of 0, it has 11 Li at 2.02 to 2.94 Å, where P had 11 Li at 2.44 to 2.74 Å.", "The remaining notes are on the crystal's structure and ground state.", "Learned potentials relaxed some other structures of this formula and put them higher, and DFT didn't calculate them, so one may still be lower.", "At its size, the gap in r²SCAN is typically 20 to 40% too narrow, by our tests, and can be under half the real one."], "on_the_method": {"known_error": "This sort of defect wasn't checked systematically, but donors' levels deeper than 0.1 eV were 0.3 eV from measured ones on average, and anion vacancies' 0.5 eV."}}, "run_times": {"this_property": ["Our DFT code, r²SCAN single point (8 atoms, 108 k-points): 4 s on 4 vCPUs (Intel Xeon).", "Our DFT code, HSE06 single point with band energies (8 atoms, 196 k-points, bands at 2 k-points): 25 s on 16 vCPUs (Intel Xeon).", "Our DFT code, r²SCAN single point with band energies (8 atoms, 196 k-points, bands at 4 k-points): 6 s on 4 vCPUs (Intel Xeon).", "Our DFT code, r²SCAN DFPT Γ-point phonons, permittivity and Born charges with their ground state (8 atoms, 196 k-points, further k-points of its own for the field's response): 17 s on 16 vCPUs (Intel Xeon).", "pydefect, finite-size charge corrections, 18 runs: 2 to 3 s each on 4 vCPUs (AMD EPYC), summing to 38 s.", "Its runs, timed or not, include those on the perfect crystal, and the semilocal search for the defect's structures."]}}